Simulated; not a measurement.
{"formula": "Th2Ga2Te", "space_group": "R-3m", "property": "relaxed structure and formation energy", "method": {"name": "r²SCAN+rVV10", "program": "our DFT code"}, "notes": ["A learned potential took the relaxation's first steps, and DFT finished it. No distortion of lower symmetry was looked for, except any that an order of spins or orbitals brings, so the crystal may be unstable against one.", "The values with spin–orbit coupling rest on a further run, with no atom moved. All the others leave it out. In our tests on ThN and ThTe, the coupling raised the formation energy by 0.01 eV per atom in our DFT code, but by 0.06 and 0.03 in VASP.", "The hull is built from a list of measured and predicted phases of these elements, in the same method. Most of those were relaxed by a learned potential and then loosely by DFT, which in a few left the potential's cell as it was.", "In our tests the cohesive energies of Th to Cm missed by up to 1 eV per atom.", "The states at the Fermi level are averaged over about 0.1 eV.", "The formation energy is relative to fcc Th, α-Ga and trigonal Te.", "Our list of phases has no other structure of this formula, so none was compared.", "Thorium has no stable isotope, so this crystal is radioactive."], "values": {"formation_energy_eV_per_atom": -0.969, "energy_above_hull_meV_per_atom": 0, "cohesive_energy_eV_per_atom": 5.22, "band_gap_eV": 0.0, "states_at_fermi_level_per_eV_per_atom": 0.44, "unenhanced_sommerfeld_coefficient_mJ_per_K2_per_mol_of_atoms": 1.04, "density_g_per_cm3": 9.39, "volume_Å3_per_atom": 25.85, "magnetic_order": "none", "formation_energy_with_spin_orbit_eV_per_atom": -0.967, "band_gap_with_spin_orbit_eV": 0.0, "states_at_fermi_level_with_spin_orbit_per_eV_per_atom": 0.44, "dimensions_of_bonding": 3, "is_polar": false, "nearest_neighbours_Å": {"Ga–Ga": 2.44, "Th–Ga": 3.16, "Th–Te": 3.25}, "neighbours": {"Th": "6 Ga (3 at 3.16 and 3 at 3.20 Å) and 3 Te at 3.25 Å", "Ga": "3 Ga at 2.44 Å and 6 Th (3 at 3.16 and 3 at 3.20 Å)", "Te": "6 Th at 3.25 Å [TeTh₆ octahedron, angles 81 to 99°]"}, "lowest_mixture_of_other_formulas": [{"formula": "ThGa2", "space_group": "I4_1/amd", "share_of_atoms": 0.6, "formation_energy_eV_per_atom": -0.749, "structure_is_from": "the Materials Project"}, {"formula": "ThTe", "space_group": "Pm-3m", "share_of_atoms": 0.4, "formation_energy_eV_per_atom": -1.277, "structure_is_from": "the Materials Project"}], "energy_above_that_mixture_meV_per_atom": -9}, "structure": {"cell": {"a": 4.223, "c": 25.111}, "sites": [["Th", "6c", 0, 0, 0.4187], ["Ga", "6c", 0, 0, 0.1682], ["Te", "3a", 0, 0, 0]], "relaxed_in": "r²SCAN+rVV10", "before_relaxation": {"source": "a guess, made by putting other elements into another crystal's structure, and relaxing or resizing it with learned potentials", "space_group": "R-3m", "cell": {"a": 4.259, "c": 24.787}, "sites": [["Th", "6c", 0, 0, 0.4173], ["Ga", "6c", 0, 0, 0.1689], ["Te", "3a", 0, 0, 0]]}}, "notes_on_the_results": {"notes": ["Through its 3 Te, Th shares edges with 3 Th, and corners with 9 Th (Th–Te–Th 81 to 180°). That count leaves out Ga.", "The relaxed crystal is itself among the listed phases, one built by analogy with a form of Sm₂Ga₂Te.", "No lower state came from starting with parallel or opposed spins."], "on_the_method": {"known_error": "On compounds with a large volume per atom in our tests, it missed measured formation enthalpies by 0.06 eV per atom and volumes by 1.7% on average. Its competing phases and elements may have used any of our builds. Put on one zero, their energies agreed within 0.13 meV per atom in nine of ten, but about one magnetic run in fifty ended in another state."}}, "run_times": {"relaxation_and_ground_state": ["The learned potential PET-MAD, first guess at the structure, which DFT may not use (5 atoms): 13 s on 4 vCPUs (AMD EPYC).", "Our DFT code, r²SCAN+rVV10 single point, 8 runs (5 atoms): from 7 s (81 k-points, spin-polarised) to 29 s (338 k-points, spin-polarised, light settings) on 4 vCPUs (Intel Xeon), summing to 1.9 min.", "Our DFT code, r²SCAN+rVV10 single point, 4 runs (10 atoms, spin-polarised, light settings): from 4 s to 13 s (both of those: 169 k-points) on 16 vCPUs, summing to 35 s.", "Our DFT code, r²SCAN+rVV10 relaxation (5 atoms, 392 k-points, 5 steps): 4 s on 16 vCPUs (AMD EPYC).", "Our DFT code, r²SCAN+rVV10 single point with band energies (5 atoms, 392 k-points, bands at 208 k-points): 5 s on 16 vCPUs (AMD EPYC).", "Our DFT code, r²SCAN+rVV10 single point with density of states (5 atoms, 196 k-points, 1,568-point k-mesh for the density of states): 18 s on 4 vCPUs (Intel Xeon).", "Our DFT code, r²SCAN+rVV10+SOC single point with density of states (5 atoms, 196 k-points, 1,568-point k-mesh for the density of states): 26 s on 16 vCPUs (Intel Xeon).", "Together these used 28 vCPU-minutes."]}}